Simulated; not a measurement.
{"formula": "AgZnAl", "space_group": "Imm2", "property": "optical response and colour of a metal", "method": {"name": "r²SCAN", "program": "dft", "known_error": "In our tests on 21 metals, its reflectance near 633 nm missed the measured one by 4 percentage points in the median, but by 19 to 28 in copper, TiN and AuAl₂, and in an earlier test by 38 in VN."}, "notes": ["The spectrum is that of independent particles, without local fields or spin–orbit coupling. The free electrons' damping isn't calculated, but taken as 0.1 eV. The transitions between bands are smeared by 0.1 eV, and their lifetimes, which would smooth peaks and dips, are left out.", "A reflectance is a flat surface's at normal incidence, and the colour is that of its mirror reflection in daylight. They and ε are means over polarisations. The film is free-standing and has that mean ε, and the sunlight is AM1.5G. The sphere is far smaller than the wavelength, and a value for a range is a mean over photon energy.", "r²SCAN puts the filled d bands of Ag too high, so any transitions from them begin too low, in a true metal by some tenths of an eV.", "The lowest plasmon is taken as the first energy at which ε₁ rises through zero with an ε₂ under 2, or under 5 if that zero is sharp. The strongest peak of energy loss can lie far higher. Over 8 eV ε₁ often grazes zero, so the plasmon can be many eV wide, and another zero could have counted. Its energy hasn't been tested against measurement."], "values": {"unscreened_plasma_energy_of_free_electrons_eV": 7.77, "least_unscreened_plasma_energy_over_polarisations_eV": 5.19, "polarisation_of_plasmon_and_onset": "along a", "lowest_plasmon_eV": 12.47, "interband_onset_eV": null, "reflectance_percent": {"450 nm": 71, "550 nm": 76, "633 nm": 77, "650 nm": 77}, "permittivity_at_633_nm": {"ε1": -21, "ε2": 21}, "interband_ε2": {"0.5 eV": 48, "0.75 eV": 55, "1 eV": 62, "1.25 eV": 46, "1.5 eV": 29, "2 eV": 20, "3 eV": 14, "5 eV": 2.9}, "plasmonic_quality_−ε1/ε2_at_633_nm": 1.0, "colour_CIELAB": {"L*": 90, "a*": -1, "b*": 4, "C*": 4}, "sunlight_absorbed_by_an_opaque_piece_percent": 22, "daylight_through_a_10_nm_film_percent": 19, "width_of_hyperbolic_range_eV": 0.0, "absorption_of_a_small_sphere_in_water_um2_per_um3": {"400 to 700 nm": 9.7, "700 to 1350 nm": 2.2}, "mean_interband_ε2_from_800_to_2500_nm": 49}, "structure": {"cell": {"a": 3.074, "b": 3.787, "c": 8.122}, "sites": [["Ag", "2a", 0, 0, 0], ["Zn", "2a", 0, 0, 0.3327], ["Al", "2a", 0, 0, 0.667]], "relaxed_in": "r²SCAN", "starting_structure": "a calculated one from the Alexandria database"}, "ground_state": {"method": "r²SCAN", "program": "dft", "energy_above_hull_meV_per_atom": 46, "magnetic_order": "none"}, "notes_on_the_results": {"notes": ["The free electrons' plasma energy is 7.77 eV (8.9 along a, 8.7 along b and 5.2 along c). The plasmon is given for light polarised along a, where the crystal conducts best. With the transitions between bands, the lowest plasmon lies at 12.47 eV, where that polarisation's ε₁ rises through zero and ε₂, with the free electrons' part, is 1.1.", "Up to 8 eV, the mean ε₂ of the transitions between bands has a local peak of 66 at 0.9 eV. For light polarised along a, the ε₂ of the transitions between bands is already over 1 at 0.3 eV, the lowest energy that is looked at, so no onset is given. A clear window, in which it stays under 1 just above the plasmon, is looked for only where the plasmon lies under 5 eV.", "At 633 nm, by axis, ε is −32 + 12i along a, −29 + 23i along b and −2.7 + 29i along c. Depending on the polarisation, it reflects 89% along a, 81% along b and 61% along c, a contrast of 28 points.", "The absorption of a small sphere of it in water has no strong, clear peak between 0.5 and 5 eV, but rises to 133 μm² per μm³ by 5 eV. The sphere's plasmon needs ε₁ near −3.5 and a small ε₂.", "From 0.71 eV to 1.03 eV, ε₁ is negative for one polarisation and positive for another. But to count as hyperbolic it has to be larger in size than ε₂ in both, and no such range is 0.05 eV wide. Within that stretch it comes nearest at 0.80 eV, where ε is −72 + 97i along a, −97 + 70i along b and 11 + 50i along c.", "The remaining notes are on the crystal's structure and ground state.", "Another structure of this formula, one from Alexandria in space group P3m1, lies 8 meV per atom below the crystal."]}, "run_times": {"this_property": ["r²SCAN single point with independent-particle optics (3 atoms, 1,280 k-points, 640-point k-mesh for the optics, 34 bands, k·p interpolation between the k-points): 65 s on 4 vCPUs (Intel Xeon)."]}}